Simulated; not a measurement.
{"formula": "YAuSi2", "space_group": "Cmcm", "property": "Bader charges", "method": {"name": "r²SCAN, with Bader's analysis of the density", "program": "our DFT code", "known_error": "In our tests on over 100 crystals, our DFT code's and VASP's mean charges of an element differed by 0.01 e in the median, and by about 0.3 e at most, in perchlorates, where our DFT code's match a calculation with all the electrons."}, "notes": ["Sites are numbered by element in the order of the structure's list, and are given only where an element's atoms differ by 0.05 e or more.", "A Bader charge is not an oxidation state: in a salt it's usually smaller, and in an alloy it also counts how the atoms share the space.", "Our own script averages the atoms' charges, and gives any maximum of the density on a bond between two like atoms of a non-metal or metalloid to those atoms.", "Electrons between the atoms, as in an electride, count as an atom's unless the density has a maximum there.", "The values leave out spin–orbit coupling."], "values": {"mean_charges_e": {"Y": 1.68, "Au": -0.92, "Si": -0.38}, "charges_of_unlike_sites_e": {"Si1": 0.13, "Si2": -0.89}, "mean_basin_volumes_Å3": {"Y": 16.0, "Au": 21.7, "Si": 18.7}}, "structure": {"cell": {"a": 4.19, "b": 16.952, "c": 4.227}, "sites": [["Y", "4c", 0, 0.0969, 0.25], ["Au", "4c", 0, 0.7548, 0.25], ["Si", "4c", 0, 0.3337, 0.25], ["Si", "4c", 0, 0.4688, 0.25]], "relaxed_in": "r²SCAN", "starting_structure": "a calculated one from the Alexandria database"}, "ground_state": {"method": "r²SCAN", "program": "our DFT code", "energy_above_hull_meV_per_atom": 107, "magnetic_order": "none"}, "run_times": {"this_property": ["Our DFT code, r²SCAN single point with Bader charges (8 atoms, 576 k-points): 35 s on 4 vCPUs (Intel Xeon)."]}}